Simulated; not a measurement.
{"formula": "LiH4IO6·H2O", "space_group": "P-1", "property": "Bader charges", "method": {"name": "r²SCAN+rVV10, with Bader's analysis of the density", "program": "our DFT code", "known_error": "In our tests on over 100 crystals, our DFT code's and VASP's mean charges of an element differed by 0.01 e in the median, and by about 0.3 e at most, in perchlorates, where our DFT code's match a calculation with all the electrons."}, "notes": ["Sites are numbered by element in the order of the structure's list, and are given only where an element's atoms differ by 0.05 e or more.", "A Bader charge is not an oxidation state: in a salt it's usually smaller, and in an alloy it also counts how the atoms share the space.", "Our own script averages the atoms' charges, and gives any maximum of the density on a bond between two like atoms of a non-metal or metalloid to those atoms.", "The values leave out spin–orbit coupling.", "The remaining notes are on the crystal's structure and ground state.", "The gap in r²SCAN+rVV10 is typically 20 to 30% too narrow, by our tests."], "structure": {"cell": {"a": 5.538, "b": 5.683, "c": 9.536, "alpha": 101.06, "beta": 95.65, "gamma": 114.56}, "sites": [["Li", "2i", 0.2512, 0.2321, 0.0107], ["H", "2i", 0.139, 0.9168, 0.4171], ["H", "2i", 0.1777, 0.8604, 0.1464], ["H", "2i", 0.2164, 0.7633, -0.0109], ["H", "2i", 0.2014, 0.5445, 0.2832], ["H", "2i", 0.3136, 0.9514, 0.7348], ["H", "2i", 0.4466, 0.704, 0.5609], ["I", "2i", 0.3314, 0.3879, 0.7143], ["O", "2i", 0.0611, 0.7693, 0.3251], ["O", "2i", 0.1484, 0.8754, 0.0473], ["O", "2i", 0.2786, 0.428, 0.2372], ["O", "2i", 0.3229, 0.1099, 0.8043], ["O", "2i", 0.3356, 0.5634, 0.8934], ["O", "2i", 0.335, 0.1959, 0.5393], ["O", "2i", 0.3259, 0.6719, 0.6344]], "relaxed_in": "r²SCAN+rVV10", "starting_structure": "a measured one from the Crystallography Open Database"}, "values": {"mean_charges_e": {"Li": 0.91, "H": 0.64, "I": 3.67, "O": -1.21}, "charges_of_unlike_sites_e": {"O1": -1.2, "O2": -1.28, "O3": -1.2, "O4": -1.21, "O5": -1.19, "O6": -1.17, "O7": -1.19}, "mean_basin_volumes_Å3": {"Li": 3.0, "H": 1.6, "I": 8.5, "O": 15.7}}, "ground_state": {"method": "r²SCAN+rVV10", "program": "our DFT code", "energy_above_hull_meV_per_atom": 20, "magnetic_order": "none"}, "run_times": {"this_property": ["Our DFT code, r²SCAN+rVV10 single point with Bader charges (30 atoms, 168 k-points): 19 s on 16 vCPUs (AMD EPYC)."]}}